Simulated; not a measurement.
{"formula": "ZrO2", "space_group": "P4_2/nmc", "property": "Seebeck coefficient against doping and temperature", "of": {"carriers": "holes"}, "method": {"name": "Boltzmann equation at a constant relaxation time, on r²SCAN's bands with spin–orbit coupling", "program": "The DFT code and BoltzTraP2 26.3.1", "known_error": "In our only tests with gaps over 1 eV in r²SCAN, on three oxides and TiCoSb, whose gaps reach 2.2 eV, it fell short of all 14 measured coefficients, typically by a third."}, "notes": ["BoltzTraP2 interpolated the bands from 339 k-points that symmetry leaves distinct, and misses further points near the edges by about 1 meV.", "Each mass is that of one parabolic band with as many holes and the same conductivity or Seebeck coefficient.", "The values without an axis are for grains of all orientations side by side.", "While one sign of carrier conducts, the coefficient depends on how the relaxation time changes with energy, and not on its length. The second set of values has scattering in proportion to the density of states, which in doped crystals missed measurements by more, nearly always falling short, and sometimes had the wrong sign.", "Doping only moves the Fermi level in the static crystal's bands, which is crude at 10²¹ per cm³. Phonon drag and polarons are left out, and whether the crystal can be so doped or so heated isn't calculated.", "The remaining notes are on the crystal's structure and ground state.", "The gap in r²SCAN is typically 20 to 30% too narrow, by our tests."], "caution": "Some of these results are doubtful; see the notes after them.", "structure": {"origin_choice": 2, "cell": {"a": 3.601, "c": 5.228}, "sites": [["Zr", "2a", 0.75, 0.25, 0.75], ["O", "4d", 0.25, 0.25, 0.0532]], "relaxed_in": "r²SCAN", "starting_structure": "a calculated one from the Materials Project"}, "values": {"net_doping_per_cm3": [1e+18, 1e+19, 1e+20, 1e+21], "seebeck_coefficient_microvolt_per_K": {"300 K": [765, 567, 370, 184], "600 K": [856, 658, 460, 266], "900 K": [904, 706, 508, 311]}, "seebeck_coefficient_with_scattering_by_density_of_states_microvolt_per_K": {"300 K": [698, 500, 305, 132], "600 K": [802, 604, 406, 216], "900 K": [863, 665, 467, 273]}, "seebeck_coefficient_by_axis_microvolt_per_K": {"a": {"300 K": [788, 590, 393, 208], "600 K": [883, 685, 487, 291], "900 K": [923, 725, 527, 329]}, "c": {"300 K": [755, 557, 360, 171], "600 K": [839, 641, 443, 248], "900 K": [889, 691, 493, 297]}}, "conductivity_over_relaxation_time_1e18_per_ohm_m_s": {"300 K": [0.015, 0.15, 1.5, 15], "600 K": [0.013, 0.13, 1.3, 13], "900 K": [0.012, 0.12, 1.2, 11]}, "conductivity_over_relaxation_time_by_axis_1e18_per_ohm_m_s": {"a": {"300 K": [0.0072, 0.072, 0.72, 7.4], "600 K": [0.0076, 0.076, 0.76, 7.7], "900 K": [0.0076, 0.076, 0.76, 7.6]}, "c": {"300 K": [0.032, 0.32, 3.1, 29], "600 K": [0.024, 0.24, 2.4, 23], "900 K": [0.02, 0.2, 2.0, 19]}}, "fermi_level_below_the_valence_band_top_eV": {"300 K": [-0.16, -0.1, -0.04, 0.03], "600 K": [-0.39, -0.27, -0.15, -0.02], "900 K": [-0.63, -0.46, -0.28, -0.09]}, "conductivity_mass_in_electron_masses": {"300 K": [1.8, 1.8, 1.8, 1.9], "600 K": [2.2, 2.2, 2.2, 2.2], "900 K": [2.4, 2.4, 2.4, 2.5]}, "seebeck_mass_in_electron_masses": {"300 K": [8.2, 8.2, 8.2, 8.3], "600 K": [8.3, 8.3, 8.3, 8.3], "900 K": [8.0, 8.0, 8.0, 8.0]}, "highest_power_factor_over_relaxation_time_1e10_W_per_m_K2_s": {"300 K": 49, "600 K": 89, "900 K": 110}, "doping_at_that_power_factor_per_cm3": {"300 K": 1e+21, "600 K": 1e+21, "900 K": 1e+21}, "seebeck_coefficient_at_that_power_factor_microvolt_per_K": {"300 K": 184, "600 K": 266, "900 K": 311}, "gap_of_these_bands_eV": 4.6}, "ground_state": {"method": "r²SCAN", "program": "dft", "energy_above_hull_meV_per_atom": 27, "magnetic_order": "none"}, "notes_on_the_results": {"notes": ["The bands have a gap of 4.60 eV, against a gap of 4.60 eV without spin–orbit coupling.", "Within 0.3 eV of their top, the valence bands have maxima at a point near k = (0.23, 0.22, 0) (4 valleys), at Z (one valley, shared by 2 bands, 0.03 eV lower), at A (one valley, shared by 2 bands, 0.09 eV lower), at a point near k = (0.08, 0.08, 0) (4 valleys, 0.14 eV lower) and further off at other points. Here k is in the reciprocal axes of the conventional cell. Valleys with a barrier of under 15 meV between them count as one.", "The highest power factor is sought among the dopings of 10¹⁷ to 10²¹ per cm³ that give the coefficient the carriers' own sign, and leave the Fermi level within 0.5 eV of the gap. At 300, 600 and 900 K it is still rising at one of those limits.", "The remaining notes are on the crystal's structure and ground state.", "The crystal lies 27 meV per atom above another structure of this formula, a measured one (COD 2300296) in space group P2_1/c."]}, "run_times": {"this_property": ["r²SCAN+SOC single point with band energies (6 atoms, 150 k-points, bands at 63 k-points): 33 s on 4 vCPUs (Intel Xeon).", "r²SCAN+SOC single point with band energies, 2 runs (6 atoms, 150 k-points): 8 s (bands at 111 k-points) and 18 s (bands at 205 k-points) on 16 vCPUs (AMD EPYC).", "BoltzTraP2, band interpolation and Boltzmann transport (6 atoms, 10 bands, 339 irreducible k-points): 14 s on 4 vCPUs (AMD EPYC).", "BoltzTraP2, band interpolation and search for valleys (6 atoms, 10 bands, 339 irreducible k-points): 6 s on 4 vCPUs (AMD EPYC).", "Together these used 10 vCPU-minutes."]}}